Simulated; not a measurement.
{"formula": "La6Ge2AsTe3", "space_group": "C2/m", "property": "orbital make-up of the electronic states", "method": {"name": "r²SCAN+rVV10, with Löwdin's projections of the states", "program": "our DFT code", "known_error": "In our tests on 61 crystals, our DFT code and VASP agreed within 0.05 eV on a centre and 1 point on a share nine times in ten, but another choice of orbitals often changes a share by 10 to 60% of itself, and typically moves a centre by 0.1 eV, or by 0.3 for an early metal's d and 0.7 for a metal's p."}, "notes": ["Our DFT code projects the states on free atoms' orbitals, made orthogonal by Löwdin's method, and our own script averages over energy, so counts and shares are approximate.", "A shell's centre is the mean energy of the middle 80% of its filled states, over all its element's atoms, and its marks are the means around their 10% and 90% points. Its count includes its share of the bonds, so a formally empty shell has one too.", "Energies are from the Fermi level, and states are counted down to −12 eV, or −17 for La 5d, Ge 4s, Ge 4p, As 4s, As 4p, Te 5s and Te 5p. A shell may have gaps between its marks, so its centre is a mean and needn't be a level. Weight in a distant band can pull a mark far out, and the centre too.", "Densities of states are of both spins, and are converged to about 5%, except beside narrow peaks and in dips. Those at the Fermi level are averaged over about 0.1 eV, so beside a steep edge they take in its tail.", "The rest of the states lies in shells that aren't named, such as most elements' outer s, or in no orbital, as between the atoms. Most metals' empty p shells aren't projected on, so their neighbours' counts and shares take in part of that weight.", "The d shell of La is wide enough to take in part of the neighbours' states, so its weight in the filled states and at the Fermi level can be too high.", "The f shell of La is empty in the free atom, so its count is mixed in from other states, and its weight in the filled states and at the Fermi level depends much on the projection.", "These states are calculated without spin–orbit coupling, which would split Te 5p."], "structure": {"cell": {"a": 19.699, "b": 4.467, "c": 9.058, "beta": 104.38}, "sites": [["La", "4i", 0.162, 0, 0.0986], ["La", "4i", 0.1723, 0, 0.5691], ["La", "4i", 0.4933, 0, 0.7626], ["Ge", "4i", 0.3343, 0, 0.6688], ["As", "2a", 0, 0, 0], ["Te", "2c", 0, 0, 0.5], ["Te", "4i", 0.3343, 0, 0.1665]], "relaxed_in": "r²SCAN+rVV10", "starting_structure": "a calculated one from the Alexandria database"}, "values": {"filled_shells": {"La 5d": {"electrons_per_atom": 2.0, "centre_eV": null, "lower_mark_eV": null, "upper_mark_eV": -0.8}, "La 4f": {"electrons_per_atom": 0.2, "centre_eV": -1.86, "lower_mark_eV": -4.8, "upper_mark_eV": -0.6}, "Ge 4s": {"electrons_per_atom": 1.4, "centre_eV": -7.53, "lower_mark_eV": -7.7, "upper_mark_eV": -7.1}, "Ge 4p": {"electrons_per_atom": 3.1, "centre_eV": -1.23, "lower_mark_eV": -2.0, "upper_mark_eV": -0.9}, "As 4s": {"electrons_per_atom": 1.5, "centre_eV": -10.4, "lower_mark_eV": -10.5, "upper_mark_eV": -10.3}, "As 4p": {"electrons_per_atom": 3.8, "centre_eV": -2.4, "lower_mark_eV": -3.3, "upper_mark_eV": -2.0}, "Te 5s": {"electrons_per_atom": 1.6, "centre_eV": -11.7, "lower_mark_eV": -11.8, "upper_mark_eV": -11.5}, "Te 5p": {"electrons_per_atom": 4.5, "centre_eV": -3.44, "lower_mark_eV": -4.2, "upper_mark_eV": -2.4}}, "states_at_the_fermi_level_per_eV_per_atom": 0.23, "mean_states_per_eV_per_atom_in_ranges_from_the_fermi_level": {"−1.5 to 0 eV": 0.6, "−0.3 to 0 eV": 0.19, "0 to 0.3 eV": 0.34, "0 to 1.5 eV": 0.66}, "shares_at_the_fermi_level_percent": {"La 5d": 75, "La 4f": 9, "Ge 4p": 7, "Te 5p": 5, "As 4p": 1, "the rest": 4}, "states_at_the_fermi_level_per_eV_per_atom_of_its_element": {"La 5d": 0.35, "La 4f": 0.041, "Ge 4s": 0.001, "Ge 4p": 0.095, "As 4s": 0.001, "As 4p": 0.041, "Te 5s": 0.001, "Te 5p": 0.045}}, "ground_state": {"method": "r²SCAN+rVV10", "program": "our DFT code", "energy_above_hull_meV_per_atom": 0, "magnetic_order": "none"}, "notes_on_the_results": {"notes": ["Part of La 5d lies far down, among the s bands, which pull its lower mark down to −7.6 eV, and can pull its centre too, which comes out at −2.52 eV, so neither is given as a value.", "Within 1.5 eV of the Fermi level the density of states, per eV and atom and averaged over about 0.1 eV, is highest (1.71) at −1.15 eV. It stays above half of that from −1.33 to −0.88 eV. Within 1.5 eV of the Fermi level it is lowest (0.063) at −0.55 eV."]}, "run_times": {"this_property": ["Our DFT code, r²SCAN+rVV10 single point with density of states (12 atoms, 256 k-points, 1,800-point k-mesh for the density of states): 2.1 min on 16 vCPUs (AMD EPYC)."]}}